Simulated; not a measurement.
{"formula": "Sb2AsSe2", "space_group": "C2/m", "property": "pair of antisites", "of": {"defect": "As and Sb on each other's sites", "charge": 0}, "method": {"name": "r²SCAN+rVV10 supercell, relaxed in a fixed cell", "program": "dft", "known_error": "It wasn't checked against measurement; in our tests larger cells changed it by up to 0.52 eV, and may change it by more where the two atoms aren't neighbours or leave their sites."}, "notes": ["Two nearby atoms of unlike elements, from among As and Sb, were exchanged in a supercell of 60 atoms that repeats every 11.1 Å, and all atoms were relaxed in the fixed cell.", "Only the neutral defect was calculated, though in a crystal with a gap a charged one may cost less.", "An element's sites are numbered in the order in which the structure lists them.", "The values leave out spin–orbit coupling."], "caution": "The crystal's structure or ground state is in some doubt; see the notes after the results.", "structure": {"cell": {"a": 11.144, "b": 4.035, "c": 12.978, "beta": 114.29}, "sites": [["Sb", "4i", 0.0875, 0, 0.3982], ["Sb", "4i", 0.288, 0, 0.837], ["As", "4i", 0.1145, 0, 0.0117], ["Se", "4i", 0.328, 0, 0.4207], ["Se", "4i", 0.4805, 0, 0.77]], "relaxed_in": "r²SCAN+rVV10", "starting_structure": "a calculated one, made by putting other elements into a structure from the Materials Project or the Crystallography Open Database and relaxing it with the learned potential PET-OMat"}, "values": {"energy_to_exchange_two_nearby_atoms_eV": 0.25}, "ground_state": {"method": "r²SCAN+rVV10", "program": "dft", "energy_above_hull_meV_per_atom": 0, "magnetic_order": "none"}, "notes_on_the_results": {"notes": ["The cheapest pair is As–Sb2 (2.71 Å), whose exchange takes 0.25 eV.", "The mean distance to the atoms that were nearest to each site goes from 2.62 to 2.75 Å with Sb on As's site (1 Sb and 2 As, which end at 2.63 to 2.90 Å) and from 2.68 to 2.55 Å with As on Sb2's site (1 Sb, 1 As and 1 Se, which end at 2.42 to 2.71 Å).", "The crystal's gap in r²SCAN+rVV10 is 0.11 eV, and the swap leaves no level deep in it, and no free electrons or holes.", "A learned potential (PET-OMat) gave DFT its first guesses, and found no other low minimum by pushing the atoms around this pair, leaving aside any in which it goes back. Also relaxed: As–Sb1 (5.15 Å), 0.34 eV higher; As–Sb1 (4.85 Å), 0.35 eV higher.", "The remaining notes are on the crystal's structure and ground state.", "In r²SCAN+rVV10, a gap as narrow as this crystal's is often half the real one, or less."]}, "run_times": {"this_property": ["The learned potential PET-OMat, relaxations of a supercell with an antisite pair (60 atoms, 3 defect positions): 27 s on 16 vCPUs (AMD EPYC).", "r²SCAN+rVV10 relaxation in a fixed cell (60 atoms, 6 k-points, 5 steps): 51 s on 16 vCPUs (AMD EPYC).", "r²SCAN+rVV10 relaxation in a fixed cell, 2 runs (60 atoms, 6 k-points): 2.9 min (6 steps) and 3.8 min (7 steps) on 4 vCPUs (Intel Xeon 6975P-C).", "r²SCAN+rVV10 relaxation in a fixed cell (60 atoms, 6 k-points, 5 steps): 5 s on one H100 GPU.", "r²SCAN+rVV10 single point, 5 runs: from 7 s (10 atoms, 36 k-points) to 6.0 min (60 atoms, 6 k-points, spin-polarised) on 4 vCPUs (Intel Xeon), summing to 13 min.", "r²SCAN+rVV10 single point, 4 runs (60 atoms): from 47 s (6 k-points, spin-polarised) to 1.7 min (30 k-points) on 16 vCPUs, summing to 4.3 min.", "Together these used 2.8 vCPU-hours and 5 s of an H100.", "Its runs, timed or not, include those on the perfect crystal."]}}